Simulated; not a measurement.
{"property": "hyperfine couplings of a paramagnetic defect, as ESR and ENDOR would see them", "host": "wurtzite GaN", "formula": "GaN", "defect": "Fe on a site of Ga next to O on a site of N", "symbol": "Fe_Ga–O_N", "charge": 1, "spin_S": "5/2", "method": "Every coupling is calculated by DFT, and not measured, in the plane-wave PAW program VASP 6.6.1 (a patched build), with the tensors as in Szász, Hornos, Marsman and Gali (Phys. Rev. B 88, 075202). Each is under its method's name: the screened hybrid HSE06; DD-PBE0, an unscreened hybrid with a share of 1/ε∞ = 0.184 of exact exchange (with ε∞ from r²SCAN in our DFT code); the meta-GGA r²SCAN; or the GGA PBEsol. With less exact exchange a trapped carrier tends to spread further. The cell has 156 sites, on r²SCAN's lattice from our DFT code, with the Γ point alone, a cutoff of 405 eV and the PAW files Fe_pv, Ga_d_GW, N and O. The starting structure and the spin came from an earlier search over sites, shapes and spins, in r²SCAN and HSE06 in our DFT code. HSE06 relaxed it at that spin, aiming at forces under 0.05 eV/Å. Each method was then made self-consistent at that one structure and spin, from HSE06's orbitals. To show the one k-point's error, which is probably smaller in the hybrids, PBEsol was also run on a 2×2×2 Monkhorst–Pack mesh. The contact term includes VASP's perturbative term for the core's polarisation at Fe, N and O, which VASP finds with a GGA's potential in every method. It leaves out the frozen core's polarisation at Ga. No zero-field splitting is given, since this method can't give one for spins on heavier atoms or on separate anions. The calculation is scalar-relativistic, with no spin–orbit coupling, and so has no g shift and no orbital term. It has no vibrations either. Nuclear spins, moments and abundances are from EasySpin's table, after Stone (IAEA INDC(NDS)-0658 and 0650).", "lab_check": "For transition-metal guests' own nuclei, the method missed its check against 28 measured couplings: HSE06's median error in a coupling's size was 39%, with 8 within 30%. DD-PBE0's was 39%, r²SCAN's 51% and PBEsol's 48%. Even the 16 d³ and d⁵ ions of V to Fe, which have little orbital moment, were all too small in size in HSE06, by 30 to 57%. The 5 d⁷ and d⁸ ions of Co, Ni and Cu, whose orbital term is left out, were all too large, by 15 to 216%. For nuclei other than transition-metal guests' own, the method passed its check against 73 measured couplings of 45 centres: HSE06's median error in a coupling's size was 7%, with 65 within 30%. DD-PBE0's was 7%, r²SCAN's 10% and PBEsol's 19%. HSE06's median error in 16 measured quadrupole couplings' sizes was 8%, and 58 of 71 centres had the point group of their source's model. Signs weren't checked, and many of the measured values were read from abstracts or from others' tables. Another 8 measured centres have no finished calculation.", "known_error": "In tests in HSE06 on a few centres, the largest coupling of the atom with the most spin changed by up to 7% in a cell twice as large (5 centres, in SiC, AlN, Si₃N₄ and HfO₂), by up to 3% with a higher cutoff and finer grids (9 centres), and by under 1% when relaxed further (10). In the first two of those tests, weaker couplings changed by up to 11% and 6%. All of those were at the Γ point. For five more centres in smaller cells of InGaZnO₄, In₂O₃ and ZnO, three of them at a mean-value point, the higher cutoff and finer grids changed none by over 4%. In narrower gaps the spin reaches further, and the errors are larger: for Se⁺ in Si, in PBEsol, 512 sites on a mesh changed the nearest Si's coupling by about 20%, and a weaker one by over a factor of two. Each PAW file was tested on a few small radicals or free ions, against all-electron X2C in PySCF in the same functional, with the coupling's operator by our own code. Each isotope below has VASP's error in a for the worst test with s-like spin, and for the worst with pure p or d spin, whose a comes from polarisation alone, where there was such a test. Those errors are percentages of the all-electron HSE06 value, and a positive one lies on the side away from zero. With p or d spin, much of r²SCAN's and PBEsol's difference from HSE06 in a is this error in the core's treatment, so b and the atoms' spins compare the functionals more fairly. The field gradients weren't tested in that way. Quadrupole couplings of B, Zn, Ga, Ge and In may be somewhat off. Searching 61 defects again, with three times the random moves, found a lower state at 7 of their 183 stable charges (4%).", "definitions": "Couplings are for H = S·A·I, with the state's whole spin S, and include the sign of the isotope's magnetic moment. The isotropic part a is the contact term. The axial part b is half of the dipolar principal value of largest size, so an axial tensor has a + 2b along its axis and a − b across it. At g = 2, 28.0 MHz splits a line by 1 mT. Vzz is the electric field gradient's principal value of largest size, and η is |Vxx − Vyy|/|Vzz|. In the methods other than HSE06, b and Vzz are from the principal values whose axes lie nearest to HSE06's. An atom's spin is the net spin, in electrons, of all the space that is nearer to it than to any other atom, so a vacancy's is shared among its neighbours. The parts by angular momentum are those within its PAW sphere, which misses much of a diffuse orbital and can take in some of a neighbour's. Places are in Å from the defect's middle. They and the axes are in the Cartesian frame of the primitive cell below. A small v is a vacancy.", "notes": ["Spin lies in the d shell of Fe. Except in high-spin d⁵ and octahedral d³, the missing orbital term can change its couplings by up to a factor of three, or even their sign."], "structure_in_HSE06": {"in_words": "One Fe lies on a 4-fold site of Ga, with 3 N at 1.94 Å and 1 O at 2.03 Å. One O lies on a 4-fold site of N, with 3 Ga at 2.02 to 2.04 Å and 1 Fe at 2.03 Å. Those two atoms are 2.03 Å apart.", "atoms_as_element_x_y_z_spin": ["Fe 0.83 0.48 0.33 4.15", "O -0.83 -0.48 -0.33 0.10", "N 2.40 -0.46 -0.31 0.19", "N 0.80 2.31 -0.31 0.19", "N 0.80 0.46 2.27 0.18", "Ga -2.46 0.50 0.35 0.00", "Ga -0.80 -2.38 0.35 0.00", "Ga -0.80 -0.46 -2.37 0.00"]}, "spin_on_all_atoms_by_element": {"HSE06": {"Fe": 4.15, "Ga": 0.1, "N": 0.65, "O": 0.1}, "DD-PBE0": {"Fe": 4.08, "Ga": 0.11, "N": 0.7, "O": 0.11}, "r²SCAN": {"Fe": 4.01, "Ga": 0.11, "N": 0.76, "O": 0.12}, "PBEsol": {"Fe": 3.85, "Ga": 0.16, "N": 0.86, "O": 0.13}, "PBEsol on the mesh": {"Fe": 3.85, "Ga": 0.17, "N": 0.86, "O": 0.13}}, "isotopes": {"¹⁷O": {"I": "5/2", "γ/2π_MHz/T": -5.774, "Q_barn": -0.0256, "natural_abundance_percent": 0.038, "tests_on_radicals": {"with s-like spin": {"all_electron_a_in_HSE06_MHz": -275, "VASP's_error_percent": {"HSE06": 3, "r²SCAN": 15, "PBEsol": 6}}, "with pure p spin": {"all_electron_a_in_HSE06_MHz": -58.8, "VASP's_error_percent": {"HSE06": 5, "r²SCAN": 69, "PBEsol": 19}}, "VASP's_error_in_b_in_HSE06_percent": 2}}, "⁵⁷Fe": {"I": "1/2", "γ/2π_MHz/T": 1.379, "natural_abundance_percent": 2.119, "tests_on_radicals": {"with pure d spin": {"all_electron_a_in_HSE06_MHz": -40.0, "VASP's_error_percent": {"HSE06": -3, "r²SCAN": 23, "PBEsol": 2}}}}, "⁶⁹Ga": {"I": "3/2", "γ/2π_MHz/T": 10.248, "Q_barn": 0.171, "natural_abundance_percent": 60.108, "tests_on_radicals": {"with s-like spin": {"all_electron_a_in_HSE06_MHz": 1783, "VASP's_error_percent": {"HSE06": -1, "r²SCAN": -3, "PBEsol": 0}}, "with pure p spin": {"all_electron_a_in_HSE06_MHz": -310, "VASP's_error_percent": {"HSE06": 22, "r²SCAN": 31, "PBEsol": 5}}, "VASP's_error_in_b_in_HSE06_percent": -2}}, "¹⁴N": {"I": "1", "γ/2π_MHz/T": 3.078, "Q_barn": 0.02044, "natural_abundance_percent": 99.632, "tests_on_radicals": {"with s-like spin": {"all_electron_a_in_HSE06_MHz": 127, "VASP's_error_percent": {"HSE06": 2, "r²SCAN": 13, "PBEsol": 5}}, "with pure p spin": {"all_electron_a_in_HSE06_MHz": 26.2, "VASP's_error_percent": {"HSE06": 6, "r²SCAN": 67, "PBEsol": 22}}, "VASP's_error_in_b_in_HSE06_percent": 3}}}, "about_the_shells": "No symmetry was imposed on the runs. The approximate point group has those of the crystal's operations that keep the nearby atoms within 0.07 Å (0.2 Å in a flexible network, if its bonds match), and the main spins and their couplings within 15%, in HSE06 or on a mesh if one was run. Spins and tensors are averaged over it, since the supercell and its k-point often have less symmetry than the defect. Where they split like nuclei by more than that, the group found is too low. A shell is the nuclei of one element that lie about as far from the defect's middle and whose principal values match within about 5% of the largest, by symmetry or by chance. Its values are their mean, and its place, neighbours and axis are those of one of them. Only the defect's own atoms, those with the most spin and the most strongly coupled are given, and none that lies nearly as close to the defect's image in the next cell. The values are for one frozen structure, whose spin can be gathered on fewer atoms than ESR finds. A real centre that hops or tunnels between like distortions shows their average, and one on another of the host's sites may differ.", "approximate_point_group": "Cs", "shells": [{"nucleus": "¹⁷O", "count": 1, "role": "the defect's own", "place_Å": "-0.83 -0.48 -0.33", "from_the_nearest_atom_with_the_most_spin_Å": 2.03, "neighbours": "3 Ga at 2.02 to 2.04 Å and 1 Fe at 2.03 Å", "spin_on_each_atom": {"HSE06": 0.104, "DD-PBE0": 0.11, "r²SCAN": 0.117, "PBEsol": 0.13, "PBEsol on the mesh": 0.128}, "spin_in_its_sphere_in_HSE06": {"s": 0.006, "p": 0.075}, "isotropic_a_MHz": {"HSE06": -10.2, "DD-PBE0": -10.1, "r²SCAN": -12.3, "PBEsol": -9.64, "PBEsol on the mesh": -9.66}, "core's_part_of_a_in_HSE06_MHz": 2.57, "axial_b_MHz": {"HSE06": -2.06, "DD-PBE0": -2.11, "r²SCAN": -2.22, "PBEsol": -2.16, "PBEsol on the mesh": -2.19}, "principal_values_in_HSE06_MHz": [-14.3, -8.26, -7.99], "axis_of_b_in_HSE06": "0.82 0.47 0.32", "quadrupole_coupling_eQVzz/h_MHz": {"HSE06": 1.2, "DD-PBE0": 1.18, "r²SCAN": 1.15, "PBEsol": 1.11, "PBEsol on the mesh": 1.11}, "η_in_HSE06": 0.07}, {"nucleus": "⁵⁷Fe", "count": 1, "role": "the defect's own and the one with the most spin in HSE06", "place_Å": "0.83 0.48 0.33", "neighbours": "3 N at 1.94 Å and 1 O at 2.03 Å", "spin_on_each_atom": {"HSE06": 4.147, "DD-PBE0": 4.081, "r²SCAN": 4.007, "PBEsol": 3.845, "PBEsol on the mesh": 3.847}, "spin_in_its_sphere_in_HSE06": {"s": 0.021, "p": 0.086, "d": 3.95}, "isotropic_a_MHz": {"HSE06": -13.9, "DD-PBE0": -13.0, "r²SCAN": -9.29, "PBEsol": -9.45, "PBEsol on the mesh": -9.43}, "core's_part_of_a_in_HSE06_MHz": -27.4, "axial_b_MHz": {"HSE06": -0.09, "DD-PBE0": -0.07, "r²SCAN": -0.12, "PBEsol": -0.06, "PBEsol on the mesh": -0.05}, "principal_values_in_HSE06_MHz": [-14.1, -13.9, -13.8], "axis_of_b_in_HSE06": "0.85 0.49 0.20"}, {"nucleus": "⁶⁹Ga", "count": 2, "place_Å": "-0.79 3.23 0.34", "from_the_nearest_atom_with_the_most_spin_Å": 3.2, "neighbours": "4 N at 1.94 to 1.95 Å", "spin_on_each_atom": {"HSE06": 0.011, "DD-PBE0": 0.012, "r²SCAN": 0.012, "PBEsol": 0.016, "PBEsol on the mesh": 0.016}, "spin_in_its_sphere_in_HSE06": {"s": 0.002, "p": 0.005, "d": 0.004}, "isotropic_a_MHz": {"HSE06": 6.55, "DD-PBE0": 7.21, "r²SCAN": 7.47, "PBEsol": 10.3, "PBEsol on the mesh": 11.2}, "axial_b_MHz": {"HSE06": 1.16, "DD-PBE0": 1.23, "r²SCAN": 1.25, "PBEsol": 1.46, "PBEsol on the mesh": 1.44}, "principal_values_in_HSE06_MHz": [8.87, 5.78, 5.01], "axis_of_b_in_HSE06": "0.79 -0.54 -0.31", "quadrupole_coupling_eQVzz/h_MHz": {"HSE06": -4.39, "DD-PBE0": -4.39, "r²SCAN": -4.3, "PBEsol": -4.36, "PBEsol on the mesh": -4.28}, "η_in_HSE06": 0.74}, {"nucleus": "⁶⁹Ga", "count": 2, "place_Å": "2.41 -0.46 -2.27", "from_the_nearest_atom_with_the_most_spin_Å": 3.18, "neighbours": "4 N at 1.94 to 1.96 Å", "spin_on_each_atom": {"HSE06": 0.01, "DD-PBE0": 0.011, "r²SCAN": 0.011, "PBEsol": 0.015, "PBEsol on the mesh": 0.015}, "spin_in_its_sphere_in_HSE06": {"s": 0.002, "p": 0.005, "d": 0.004}, "isotropic_a_MHz": {"HSE06": 6.45, "DD-PBE0": 7.1, "r²SCAN": 7.48, "PBEsol": 10.2, "PBEsol on the mesh": 10.7}, "axial_b_MHz": {"HSE06": 1.17, "DD-PBE0": 1.25, "r²SCAN": 1.26, "PBEsol": 1.48, "PBEsol on the mesh": 1.47}, "principal_values_in_HSE06_MHz": [8.8, 5.63, 4.93], "axis_of_b_in_HSE06": "-0.09 0.05 0.99", "quadrupole_coupling_eQVzz/h_MHz": {"HSE06": 6.61, "DD-PBE0": 6.64, "r²SCAN": 6.57, "PBEsol": 6.58, "PBEsol on the mesh": 6.64}, "η_in_HSE06": 0.74}, {"nucleus": "⁶⁹Ga", "count": 1, "place_Å": "-0.79 -0.46 2.93", "from_the_nearest_atom_with_the_most_spin_Å": 3.2, "neighbours": "4 N at 1.94 to 1.95 Å", "spin_on_each_atom": {"HSE06": 0.011, "DD-PBE0": 0.013, "r²SCAN": 0.013, "PBEsol": 0.017, "PBEsol on the mesh": 0.017}, "spin_in_its_sphere_in_HSE06": {"s": 0.002, "p": 0.007, "d": 0.004}, "isotropic_a_MHz": {"HSE06": 5.73, "DD-PBE0": 6.34, "r²SCAN": 6.73, "PBEsol": 9.1, "PBEsol on the mesh": 9.44}, "axial_b_MHz": {"HSE06": 1.29, "DD-PBE0": 1.38, "r²SCAN": 1.44, "PBEsol": 1.7, "PBEsol on the mesh": 1.69}, "principal_values_in_HSE06_MHz": [8.3, 4.79, 4.1], "axis_of_b_in_HSE06": "0.80 0.46 -0.39", "quadrupole_coupling_eQVzz/h_MHz": {"HSE06": -3.79, "DD-PBE0": -3.83, "r²SCAN": -3.75, "PBEsol": -3.94, "PBEsol on the mesh": -3.89}, "η_in_HSE06": 0.73}, {"nucleus": "⁶⁹Ga", "count": 2, "place_Å": "4.00 0.47 0.33", "from_the_nearest_atom_with_the_most_spin_Å": 3.17, "neighbours": "4 N at 1.94 to 1.96 Å", "spin_on_each_atom": {"HSE06": 0.009, "DD-PBE0": 0.01, "r²SCAN": 0.01, "PBEsol": 0.014, "PBEsol on the mesh": 0.014}, "spin_in_its_sphere_in_HSE06": {"s": 0.002, "p": 0.004, "d": 0.004}, "isotropic_a_MHz": {"HSE06": 5.14, "DD-PBE0": 5.71, "r²SCAN": 5.81, "PBEsol": 8.19, "PBEsol on the mesh": 8.63}, "axial_b_MHz": {"HSE06": 1.04, "DD-PBE0": 1.12, "r²SCAN": 1.15, "PBEsol": 1.39, "PBEsol on the mesh": 1.38}, "principal_values_in_HSE06_MHz": [7.22, 4.45, 3.74], "axis_of_b_in_HSE06": "0.90 0.36 0.26", "quadrupole_coupling_eQVzz/h_MHz": {"HSE06": 5.94, "DD-PBE0": 6.06, "r²SCAN": 6.03, "PBEsol": 6.43, "PBEsol on the mesh": 6.33}, "η_in_HSE06": 0.58}, {"nucleus": "¹⁴N", "count": 1, "place_Å": "0.80 0.46 2.27", "from_the_nearest_atom_with_the_most_spin_Å": 1.94, "neighbours": "1 Fe at 1.94 Å and 3 Ga at 1.95 to 1.96 Å", "spin_on_each_atom": {"HSE06": 0.183, "DD-PBE0": 0.193, "r²SCAN": 0.205, "PBEsol": 0.223, "PBEsol on the mesh": 0.222}, "spin_in_its_sphere_in_HSE06": {"s": 0.01, "p": 0.112}, "isotropic_a_MHz": {"HSE06": 4.93, "DD-PBE0": 4.8, "r²SCAN": 6.3, "PBEsol": 4.27, "PBEsol on the mesh": 4.34}, "core's_part_of_a_in_HSE06_MHz": -1.72, "axial_b_MHz": {"HSE06": 0.97, "DD-PBE0": 0.98, "r²SCAN": 0.99, "PBEsol": 0.89, "PBEsol on the mesh": 0.9}, "principal_values_in_HSE06_MHz": [6.88, 3.97, 3.94], "axis_of_b_in_HSE06": "-0.08 -0.05 1.00", "quadrupole_coupling_eQVzz/h_MHz": {"HSE06": -0.61, "DD-PBE0": -0.6, "r²SCAN": -0.62, "PBEsol": -0.65, "PBEsol on the mesh": -0.66}, "η_in_HSE06": 0.22}, {"nucleus": "¹⁴N", "count": 2, "place_Å": "2.40 -0.46 -0.31", "from_the_nearest_atom_with_the_most_spin_Å": 1.94, "neighbours": "1 Fe at 1.94 Å and 3 Ga at 1.95 to 1.96 Å", "spin_on_each_atom": {"HSE06": 0.186, "DD-PBE0": 0.196, "r²SCAN": 0.209, "PBEsol": 0.224, "PBEsol on the mesh": 0.223}, "spin_in_its_sphere_in_HSE06": {"s": 0.009, "p": 0.116}, "isotropic_a_MHz": {"HSE06": 4.65, "DD-PBE0": 4.49, "r²SCAN": 5.96, "PBEsol": 3.86, "PBEsol on the mesh": 3.94}, "core's_part_of_a_in_HSE06_MHz": -1.77, "axial_b_MHz": {"HSE06": 1.04, "DD-PBE0": 1.06, "r²SCAN": 1.07, "PBEsol": 0.98, "PBEsol on the mesh": 0.98}, "principal_values_in_HSE06_MHz": [6.74, 3.7, 3.51], "axis_of_b_in_HSE06": "0.76 -0.54 -0.36", "quadrupole_coupling_eQVzz/h_MHz": {"HSE06": -0.64, "DD-PBE0": -0.63, "r²SCAN": -0.65, "PBEsol": -0.67, "PBEsol on the mesh": -0.66}, "η_in_HSE06": 0.16}], "agreement_between_methods": {"about": "Each is against HSE06. The overlap is 1 − Σ|s − s′|/Σ(|s| + |s′|) over all atoms, and is 1 where their spins are the same. The counts and the mean are over the shells above that have a principal value of 5 MHz or more in HSE06, and the mean is of the changes' sizes, in the principal value whose axis lies nearest to that of HSE06's largest.", "DD-PBE0": {"overlap_of_the_atoms'_spins": 0.99, "shells_with_the_same_sign_of_a": "8 of 8", "same_strongest_shell": true, "mean_change_in_the_largest_principal_value_percent": 6}, "r²SCAN": {"overlap_of_the_atoms'_spins": 0.97, "shells_with_the_same_sign_of_a": "8 of 8", "same_strongest_shell": true, "mean_change_in_the_largest_principal_value_percent": 18}, "PBEsol": {"overlap_of_the_atoms'_spins": 0.94, "shells_with_the_same_sign_of_a": "8 of 8", "same_strongest_shell": true, "mean_change_in_the_largest_principal_value_percent": 33}}, "host_crystal": {"space_group": "P6_3mc", "primitive_cell_Å": ["3.1839 0.0000 0.0000", "-1.5920 2.7574 0.0000", "0.0000 0.0000 5.1846"], "supercell_matrix": [[3, -1, 1], [-2, -3, 2], [1, -2, -2]], "nearest_image_Å": 12.6}, "run_times": ["a rough start in PBEsol or PBEsol+U, an HSE06 relaxation, and the couplings in HSE06 and then in the three other methods, and in PBEsol on a mesh, in VASP (156 atoms): 6,710 s on 32 vCPUs (AMD EPYC)."]}